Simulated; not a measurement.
{"formula": "CrNbF6", "space_group": "I4/mmm", "property": "vacancy", "of": {"defect": "F vacancy", "site": ["F", "4e", 0, 0, 0.2776], "charge": 0}, "method": {"name": "r²SCAN+U (U = 1 eV on Cr) supercell, relaxed in a fixed cell", "program": "dft", "known_error": ""}, "notes": ["It is in an antiferromagnetic supercell of 64 atoms that repeats every 11.3 Å.", "With a U, the energy of elemental F has a shift that is fitted to measured formation enthalpies.", "In the compound the chemical potential of F is at most its element's, and wherever it is lower, the vacancy costs less by as much.", "Only the neutral defect was calculated, though in a crystal with a gap a charged one may cost less.", "An element's sites are numbered in the order in which the structure lists them.", "The remaining notes are on the crystal's structure and ground state.", "A real form can lie above another if it is made at high pressure or temperature. DFT can also misrank two forms, as r²SCAN puts rutile above anatase, and hcp Co above bcc.", "r²SCAN+U can choose the wrong magnetic order, or give one to a crystal that really has none."], "caution": "The crystal's structure or ground state is in some doubt; see the notes after the results.", "structure": {"cell": {"a": 5.659, "c": 8.593}, "sites": [["Cr", "2a", 0, 0, 0], ["Nb", "2b", 0, 0, 0.5], ["F", "4e", 0, 0, 0.2776], ["F", "8h", 0.2474, 0.2474, 0]], "relaxed_in": "r²SCAN+U (U = 1 eV on Cr)", "starting_structure": "a calculated one from the Materials Project"}, "values": {"formation_energy_with_its_atom_put_in_its_element_eV": 5.63, "element_as": "F₂'s fitted energy", "change_of_net_moment_muB": 1.0}, "ground_state": {"method": "r²SCAN+U", "program": "dft", "energy_above_hull_meV_per_atom": 41, "magnetic_order": "antiferromagnetic"}, "notes_on_the_results": {"notes": ["Of the sites that DFT relaxed, the cheapest is F1.", "Relaxing moves the nearest atom, Nb, by 0.34 Å outwards. The distances that shorten by 0.4 Å or more, to under 3.6 Å, are 1 F–F from 4.03 to 3.14 Å and 2 F–F from 4.03 to 3.60 Å. One further F atom moves by 0.8 Å.", "The crystal's gap in r²SCAN+U is 0.93 eV, and the vacancy leaves 1.0 electrons in it, about 0.3 eV above the valence band. Further filled levels lie up to about 0.1 eV above the valence band.", "Taken as a simple anion's, the vacancy frees one electron. A U can hold it on single atoms, so relaxations were started with it on chosen atoms, and with none chosen. In the lowest, no single atom with a U takes up much of it. Of the three starts, one ended in that state. The start on 1 Cr at 2.4 Å ended with it on no single atom with a U, 0.10 eV higher. The start with none chosen ended with it on no single atom with a U, 0.10 eV higher. Other placements may be lower.", "A learned potential (PET-OMat) finds the crystal itself ready to distort, which may be its own error, so DFT started from the undistorted crystal. Other minima weren't looked for, and one may be lower. Also relaxed: F2, 0.36 eV higher (its largest move is F's 0.36 Å and its shortest new contact is Cr–Nb at 3.51 Å).", "The remaining notes are on the crystal's structure and ground state.", "Another structure of this formula, one built by analogy with a form of NbVF₆, in space group P-1, lies 9 meV per atom below the crystal.", "The crystal has moments on Nb, which has no U, and in our tests on such compounds the gap in r²SCAN+U was typically a third of HSE06's."]}, "run_times": {"this_property": ["The learned potential PET-OMat, relaxations of a supercell with a vacancy (63 atoms, 2 defect positions): 82 s on 16 vCPUs (AMD EPYC).", "r²SCAN+U relaxation in a fixed cell, 7 runs (2×2×2 k-mesh, spin-polarised): from 43 s (63 atoms, 7 steps) to 1.8 min (63 atoms, 15 steps) on 16 vCPUs (AMD EPYC), summing to 8.5 min.", "r²SCAN+U single point (16 atoms, 32 k-points, spin-polarised): 12 s on 4 vCPUs (AMD EPYC).", "r²SCAN+U single point, 3 runs (spin-polarised): from 10 s (16 atoms, 300 k-points) to 3.6 min (64 atoms, 75 k-points) on 16 vCPUs (AMD EPYC), summing to 6.5 min.", "Together these used 4.4 vCPU-hours.", "Its runs, timed or not, include those on the perfect crystal, but not any shared ones behind its element's energy."]}}